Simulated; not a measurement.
{"formula": "ZnMnTeO6", "space_group": "P-31c", "property": "magnetocrystalline anisotropy and orbital moments", "method": {"name": "r²SCAN with spin–orbit coupling, in the projected form, by second variation", "program": "dft", "known_error": "On insulators with first-row d³ or high-spin d⁵ ions in our tests, it missed the measured anisotropy by up to 0.35 meV per magnetic atom. On eight of those in the DFT code, second variation missed by up to 0.13 meV, which was half of that crystal's measured value, and gave the wrong sign for one with a tiny anisotropy. r²SCAN has no unique form for spins that can tilt. On 60 random magnets with small cells, in the DFT code but with older PAW data and coarser k-meshes, the spin–orbit part in its multicollinear form, which we trust less, differed from the projected form's by a median of 21%, and had the other sign for 6. In the projected form, second variation came within 10% of self-consistent runs for 56 of the 58 of those that had both."}, "notes": ["These values belong to the calculated collinear order, which may well not be the real one, and another order would have others.", "Spin–orbit coupling is added to the collinear state by second variation. In r²SCAN the spin moments within atomic spheres are Mn ±2.47 μB. This calculation leaves out the U, so its moments and gap differ from the ground state's. Without spin–orbit coupling, and on a rough k-mesh, the gap is about 2.5 eV.", "The anisotropy is for 0 K, and includes the dipolar energy. We haven't tested the orbital moments against measurements.", "The remaining notes are on the crystal's structure and ground state.", "In our tests on oxides, the gap in r²SCAN with a U missed measured ones by 0.5 eV on average, and was about as often too wide as too narrow.", "r²SCAN+U can choose the wrong magnetic order, or give one to a crystal that really has none."], "values": {"anisotropy_constant_MJ_per_m3": 0.18, "anisotropy_energy_meV_per_magnetic_atom": 0.11, "easy_axis": "[−0.04 0 1]", "hard_axis": "[120]", "direction_is_clear_of_the_known_error": false, "orbital_moments_μB": {"spins along [−0.04 0 1]": {"Mn": -0.014}, "spins along [1 0 0.01]": {"Mn": -0.013}}}, "structure": {"cell": {"a": 4.981, "c": 8.979}, "sites": [["Zn", "2b", 0, 0, 0], ["Mn", "2c", "1/3", "2/3", 0.25], ["Te", "2d", "2/3", "1/3", 0.25], ["O", "12i", 0.0042, 0.3584, 0.1342]], "relaxed_in": "r²SCAN+U (U = 1.7 eV on Mn)", "starting_structure": "a calculated one from the Alexandria database"}, "ground_state": {"method": "r²SCAN+U", "program": "dft", "energy_above_hull_meV_per_atom": 0, "magnetic_order": "antiferromagnetic"}, "notes_on_the_results": {"notes": ["In the calculated order, spins are opposed in 2/3 of the Mn–Mn pairs at 4.98 Å and in 1/3 at 5.33 Å. The real crystal's pattern can be another.", "The easiest direction comes out as [−0.04 0 1]. Spins along [1 0 0.01] cost 0.110 meV per magnetic atom more, and along [120], the hardest, 0.134. The barrier between the first two is K = 0.183 MJ/m³. In our tests on insulators semilocal functionals have missed by as much as this K, so which direction is easiest is in some doubt. The order has less symmetry than the crystal, and this is for the domain whose spins are reversed by the shortest step along [110] and kept by that along a.", "In meV per magnetic atom, the energy along [1 0 0.01] less that along [−0.04 0 1] is made of +0.114 from spin–orbit coupling in second variation and −0.003 from the dipolar fields between the atoms (without a sample's shape). Half the change in each element's spin–orbit energy is Zn −0.002, Mn +0.093, Te +0.017, O +0.006. That splits what two elements cause together equally between them, and would add up to the first part if second order were exact.", "Orbital moments are means over a site's atoms, projected on orthogonalised (Löwdin) atomic orbitals, in second variation, and positive where parallel to the atom's spin.", "The dipolar part is summed over the spin density of the run without spin–orbit coupling. It leaves out each atom's field on itself, taking an atom to be all the points that lie nearest to it. With touching spheres as the atoms, it would be +0.000 meV per magnetic atom, in place of −0.003.", "In its projected form, r²SCAN sees the spin density only along the direction that is being tested, so a tilt of the spins away from that direction has no exchange field.", "The finest k-mesh has 360 points, with a smearing of 0.05 eV. The directions are compared by their free energies at that smearing. The PAW data and the cutoff, of 594 eV, are the defaults of the DFT code."]}, "run_times": {"this_property": ["r²SCAN single point (36 atoms, 45 k-points, spin-polarised): 38 s on 8 vCPUs (Intel Xeon).", "NumPy and SciPy, dipolar sum over the spin density: 25 s on 8 vCPUs (Intel Xeon).", "r²SCAN single point with force-theorem magnetic anisotropy, continued from the converged state (36 atoms, 45 k-points, 360-point k-mesh for the non-self-consistent bands, spin-polarised): 12 min on 8 vCPUs (Intel Xeon).", "Together these used 1.7 vCPU-hours."]}}